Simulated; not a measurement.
{"formula": "Hf2Ru5GaB2", "space_group": "P4/mbm", "property": "electric field gradients and quadrupole couplings", "method": {"name": "r²SCAN", "program": "dft", "known_error": "In our tests on 74 crystals, 83 quadrupole couplings of various elements lay typically 10% from the measured ones, and within 25% four times in five, though small ones can be far off."}, "notes": ["The gradients are for atoms at rest. Vzz is the tensor's principal value of largest size. A coupling is the size of eQVzz/h, for the isotope's tabulated quadrupole moment Q (Stone, IAEA, INDC(NDS)-0833, 2021). A site's number counts its element's sites in the structure's order.", "Spin–orbit coupling is left out, which can move the gradients at and beside Hf. In our tests it moved some heavy elements' by next to nothing, and Bi's in Bi₂Se₃ by over half."], "caution": "Some of these results are doubtful; see the notes after them.", "structure": {"cell": {"a": 9.287, "c": 3.057}, "sites": [["Hf", "4g", 0.1754, 0.6754, 0], ["Ru", "2c", 0, 0.5, 0.5], ["Ru", "8j", 0.0707, 0.215, 0.5], ["Ga", "2a", 0, 0, 0], ["B", "4g", 0.3753, 0.8753, 0]], "relaxed_in": "r²SCAN", "starting_structure": "a calculated one from the Alexandria database"}, "values": {"sites": {"Hf": {"Vzz_1e21_V_per_m2": -10.5, "asymmetry": 0.3, "isotope": "177Hf", "quadrupole_coupling_size_MHz": 853, "highest_NQR_line_MHz": 181}, "Ru1": {"Vzz_1e21_V_per_m2": -6.47, "asymmetry": 0.09, "isotope": "101Ru", "quadrupole_coupling_size_MHz": 71.9, "highest_NQR_line_MHz": 21.6}, "Ru2": {"Vzz_1e21_V_per_m2": 1.91, "asymmetry": 0.76, "isotope": "101Ru", "quadrupole_coupling_size_MHz": 21.2, "highest_NQR_line_MHz": 5.83}, "Ga": {"Vzz_1e21_V_per_m2": 3.26, "asymmetry": 0.0, "Vzz_axis": "along c", "isotope": "69Ga", "quadrupole_coupling_size_MHz": 13.5, "highest_NQR_line_MHz": 6.74}, "B": {"Vzz_1e21_V_per_m2": 0.16, "asymmetry": 0.15, "isotope": "11B", "quadrupole_coupling_size_MHz": 0.153, "highest_NQR_line_MHz": 0.077}}}, "ground_state": {"method": "r²SCAN", "program": "dft", "energy_above_hull_meV_per_atom": 0, "magnetic_order": "none"}, "notes_on_the_results": {"notes": ["By Löwdin's projections, Ga's p orbital along the axis of Vzz holds 0.72 electrons, and the two across it 0.85 each on average. These counts move charge from anions to cations, so they compare only between sites with like neighbours, and to about 0.03 electron. In our tests an imbalance of under 0.2 electron followed the gradient poorly.", "At Hf, Ru1, Ru2 and B, a coarser mesh of k-points may change the gradient by up to a quarter, or by 0.04 × 10²¹ V/m² where it is small."]}, "run_times": {"this_property": ["r²SCAN single point with electric field gradients, 2 runs (20 atoms): 15 s (324 k-points) and 23 s (700 k-points) on 16 vCPUs (AMD EPYC).", "r²SCAN single point (20 atoms, 324 k-points): 25 s on 16 vCPUs (AMD EPYC).", "Together these used 17 vCPU-minutes."]}}